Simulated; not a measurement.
{"formula": "MgTe", "space_group": "F-43m", "property": "point defect", "of": {"defect": "I on Te's site"}, "method": {"name": "HSE06 supercell at one k-point, with the atoms held where r²SCAN+rVV10 left them after a search in PBEsol, and corrected for its size", "program": "VASP 6.6.1, with our DFT code for the band gap and the permittivities, and pydefect 0.10.1 for the correction", "known_error": "Twenty donors' levels were 0.13 eV from measured ones on average, but the eight deeper than 0.1 eV were 0.3 off and the worst 1.2."}, "notes": ["Charges from +1 to −3 were calculated, in a supercell of 54 atoms whose images lie 13.7 Å apart. There, at one mean-value k-point, away from Γ, VASP relaxed 16 defect structures with PBEsol, and then, with r²SCAN+rVV10, the best at each charge that the defect held. A relaxation stops, often at its first step in the second functional, once it is predicted to gain under 4 meV more in the first or 8 meV in the second, and that gain is counted. One that runs out of steps may have up to 50 meV left. The size correction (after Kumagai and Oba) uses a static permittivity of 7.2.", "Only the nearest neighbours are listed, so longer bonds may be left out.", "The remaining notes are on the crystal's structure and ground state.", "The gap in r²SCAN+rVV10 is typically 20 to 30% too narrow, by our tests.", "With spin–orbit coupling a gap in r²SCAN+rVV10 is usually too narrow, so it needn't be nearer the real one than the gap without."], "caution": "Some of these results are doubtful; see the notes after them.", "values": {"host_band_gap_eV": 3.33, "stable_charges": [1, 0, -1], "transition_levels": [{"charges": "+1/0", "above_valence_band_eV": 3.18, "below_conduction_band_eV": 0.15}, {"charges": "0/-1", "above_valence_band_eV": 3.3, "below_conduction_band_eV": 0.03}]}, "structure": {"cell": {"a": 6.441}, "sites": [["Mg", "4a", 0, 0, 0], ["Te", "4c", 0.25, 0.25, 0.25]], "relaxed_in": "r²SCAN+rVV10", "starting_structure": "a calculated one from the Open Quantum Materials Database"}, "ground_state": {"method": "r²SCAN+rVV10", "program": "our DFT code", "energy_above_hull_meV_per_atom": 0, "magnetic_order": "none"}, "notes_on_the_results": {"notes": ["VASP then ran HSE06 on three of the defect's structures and on the perfect cell, with the atoms held. Those are the states that were stable in r²SCAN or might become so, and the hybrid hasn't tested any other charge. The valence-band top is the perfect cell's highest level, moved by r²SCAN's step from its k-point to the true top, and the gap of 3.3 eV is HSE06's by our DFT code. These values leave out spin–orbit coupling, which narrows the ground state's gap by 0.26 eV.", "As the Fermi level rises through the gap, the defect's charge goes from +1 to 0, then −1. (+1/0) lies 3.18 eV above the valence-band top and 0.15 eV below the conduction-band bottom. (0/−1) lies 3.30 eV above the valence-band top and 0.03 eV below the conduction-band bottom.", "Counting from the valence-band top, the study from r²SCAN+rVV10's energies, in the same gap, has (+1/0) at 3.11 eV; (0/−1) at 3.33 eV.", "At a charge of +1, it has 4 Mg at 3.00 Å, where Te had 4 Mg at 2.79 Å. At a charge of 0, with one unpaired electron and 35% of the atoms' spin on one Mg, it has 3 Mg at 2.90 Å, where Te had 4 Mg at 2.79 Å (of which 1 Mg is now 4.23 Å away), and one Mg atom has moved 1.4 Å away from the defect's site. At a charge of −1, it has 3 Mg at 2.91 Å, where Te had 4 Mg at 2.79 Å (of which 1 Mg is now 4.29 Å away), and one Mg atom has moved 1.4 Å away from the defect's site.", "At a charge of −3 at least one starting structure didn't settle, or rearranged the whole cell, and is left out.", "The charge 0 is stable by only 0.06 eV, which is within this method's error, so it may not be stable at all. The level (0/−1) lies so near the conduction-band bottom that the charge −1 may not be stable. HSE06 often makes so wide a gap too narrow, by a few tenths of an eV or, in the widest, by over 2 eV, so levels may lie further from one edge or both than is given, and one just inside the true gap may be missed."]}, "run_times": {"this_property": ["Our DFT code, r²SCAN single point, 2 runs (2 atoms): 3 s (5×5×5 k-mesh) and 4 s (8×8×8 k-mesh) on 4 vCPUs (Intel Xeon).", "Our DFT code, r²SCAN single point with band energies, 3 runs (2 atoms): from 3 s (5×5×5 k-mesh, bands at 11 k-points) to 6 s (7×7×7 k-mesh, bands at 4 k-points) on 4 vCPUs, summing to 13 s.", "Our DFT code, HSE06 single point (2 atoms, 4×4×4 k-mesh): 6 s on 16 vCPUs (AMD EPYC).", "Our DFT code, r²SCAN DFPT Γ-point phonons, permittivity and Born charges with their ground state (2 atoms, 5×5×5 k-mesh, further k-points of its own for the field's response): 11 s on 4 vCPUs (AMD EPYC).", "pydefect, finite-size charge corrections, 23 runs: 2 to 3 s each on 4 vCPUs, summing to 51 s.", "Its runs, timed or not, include those on the perfect crystal, and the semilocal search for the defect's structures."]}}